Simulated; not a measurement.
{"series": "Co(PF3)3*, on the clean faces of conductors", "what_changes": "the face", "about": "These values are gathered from the members' own records, and the series may have further members that aren't given here. A pair of members is compared in the methods that have both. The methods disagree on it if two put it in opposite orders, each by more than any stated margin, and it's otherwise too close to tell if one is within that margin. Signs are counted likewise. A percentage is null where the mean size is within the margin. Agreement between methods doesn't show that they're right.", "quantities": [{"quantity": "the energy of Co(solid) + 9 HF(g) + 3 PH3(g) → Co(PF3)3* + 9 H2(g), in eV", "methods_and_checks": ["Plane-wave PAW DFT. rev-vdW-DF2 made the structures and vibrations, from starts that learned potentials proposed, and r²SCAN+rVV10, optB88-vdW and RPBE are single points on those structures. optB88-vdW is close kin to rev-vdW-DF2, so their agreement shows little, and RPBE has no dispersion, so it binds large fragments too weakly. A star marks what is adsorbed. Each fragment is alone in its cell on a clean face, where a film that grows is crowded and rough. Energies are electronic, with no zero-point energy unless they say so. Against 9 binding energies of H, O and small molecules on Ru, Rh and Ir, derived from measurements, the mean absolute error was 0.33 eV (29% of the mean size) in rev-vdW-DF2, 0.49 (43%) in r²SCAN+rVV10, 0.33 (29%) in optB88-vdW and 0.29 (25%) in RPBE. In rev-vdW-DF2, all of them were too strong. RPBE's error is mostly that of NH₃ and two alkanes, which it binds too weakly or not at all. In rev-vdW-DF2, 7 differences between them of over 0.2 eV (0.61 on average) were 25% off, and 100% had the right sign. So rev-vdW-DF2 missed our pass mark (0.2 eV and 25%, with differences under 50% off and 85% right in sign). Trends between faces are barely tested. No measured case had a halogen, a precursor or a large ligand, or was on Mo or a compound. In all 26 whole reactions that were checked against tabulated enthalpies (of metal halides, carbonyls and RuO₄), all four methods put the way from the gaseous precursor to the film too far uphill, by a mean 1.6 to 1.9 eV a molecule (47% to 57% of the mean size). Their spread doesn't show this error, and how it's shared among the steps is unknown."], "members": [{"member": "Co(0001)", "note": "It has a ligand that touches its Co only by another atom than the usual P, which is 3.38 Å away. It has a ligand that touches its Co only by another atom than the usual P, which is 3.38 Å away. It has a ligand that touches its Co only by another atom than the usual P, which is 2.81 Å away. It changes the cell's moment by -1.2 μB in rev-vdW-DF2, but by +2.4 in r²SCAN+rVV10, so their magnetic states may differ. It is 0.17 eV higher in rev-vdW-DF2 in the lowest pose found with no bond past the usual limit. In DFT 2 of its 5 starts didn't stay whole, and the lowest of those became Co* + 3 PF3*, so this minimum may be a high and short-lived one, whose energy is no guide to how strongly the face binds it.", "rev-vdW-DF2": -7.27, "r²SCAN+rVV10": -8.29, "optB88-vdW": -7.73, "RPBE": -3.87}, {"member": "CoAl(110)", "note": "In DFT 2 of its 4 starts didn't stay whole, and the lowest of those became Co(PF2)(PF3)2* + F*, so this minimum may be a high and short-lived one, whose energy is no guide to how strongly the face binds it.", "rev-vdW-DF2": -7.34, "r²SCAN+rVV10": -8.09, "optB88-vdW": -7.84, "RPBE": -4.43}, {"member": "CoSi(100)", "note": "In DFT 3 of its 4 starts didn't stay whole, and the lowest of those became Co(PF3)* + 2 PF3*, so this minimum may be a high and short-lived one, whose energy is no guide to how strongly the face binds it.", "rev-vdW-DF2": -7.5, "r²SCAN+rVV10": -8.31, "optB88-vdW": -7.96, "RPBE": -4.38}, {"member": "CoSi₂(110)", "rev-vdW-DF2": -7.69, "r²SCAN+rVV10": -8.54, "optB88-vdW": -8.11, "RPBE": -4.83}, {"member": "CoSi₂(111)", "rev-vdW-DF2": -6.87, "r²SCAN+rVV10": -7.38, "optB88-vdW": -7.38, "RPBE": -4.08}], "agreement": {"margin": 0.05, "all methods but RPBE": {"on_each_member's_sign": {"agree": 5, "disagree": 0}, "on_each_pair's_order": {"agree": 8, "disagree": 1, "too_close_to_tell": 1}}, "all methods": {"on_each_member's_sign": {"agree": 5, "disagree": 0}, "on_each_pair's_order": {"agree": 6, "disagree": 2, "too_close_to_tell": 2}}, "r²SCAN+rVV10 against rev-vdW-DF2": {"on_each_member's_sign": {"agree": 5, "disagree": 0}, "on_each_pair's_order": {"agree": 8, "disagree": 1, "too_close_to_tell": 1}, "mean_difference": -0.788, "mean_absolute_difference_as_percent_of_the_mean_size": 10.7, "mean_absolute_difference_in_changes_between_members_as_percent_of_their_mean_size": 59.9}, "optB88-vdW against rev-vdW-DF2": {"on_each_member's_sign": {"agree": 5, "disagree": 0}, "on_each_pair's_order": {"agree": 10, "disagree": 0}, "mean_difference": -0.47, "mean_absolute_difference_as_percent_of_the_mean_size": 6.4, "mean_absolute_difference_in_changes_between_members_as_percent_of_their_mean_size": 11.8}, "RPBE against rev-vdW-DF2": {"on_each_member's_sign": {"agree": 5, "disagree": 0}, "on_each_pair's_order": {"agree": 8, "disagree": 1, "too_close_to_tell": 1}, "mean_difference": 3.02, "mean_absolute_difference_as_percent_of_the_mean_size": 41.1, "mean_absolute_difference_in_changes_between_members_as_percent_of_their_mean_size": 79.1}}}]}